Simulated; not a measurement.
{"formula": "BaPd2GaSn", "space_group": "P4/nmm", "property": "Mössbauer parameters", "of": {"nucleus": "119Sn"}, "method": {"name": "r²SCAN", "program": "dft", "known_error": "In our tests its isomer shifts missed 27 measured ones by 0.12 mm/s on average, and its splittings were typically a quarter off, and too large for tin(II)."}, "notes": ["The parameters are for atoms at rest. Velocities are for the γ ray of 23.87 keV. The splitting has the sign of eQVzz, for the excited level's tabulated quadrupole moment Q of −132 mb (Stone, IAEA, INDC(NDS)-0833, 2021).", "The isomer shift is against CaSnO₃ or SnO₂, from the density at the nucleus by a straight line that is fitted to the measured shifts of 27 sites. How well it ranks similar crystals hasn't been tested.", "Spin–orbit coupling is left out, which can move the gradients at and beside Sn. In our tests it moved some heavy elements' by next to nothing, and Bi's in Bi₂Se₃ by over half."], "values": {"sites": {"Sn": {"isomer_shift_mm_per_s": 1.93, "quadrupole_splitting_mm_per_s": -0.19, "Vzz_1e21_V_per_m2": 2.27, "asymmetry": 0, "Vzz_axis": "along c (towards a neighbouring Pd)"}}}, "structure": {"origin_choice": 2, "cell": {"a": 4.685, "c": 10.502}, "sites": [["Ba", "2c", 0.25, 0.25, 0.2553], ["Pd", "2a", 0.75, 0.25, 0], ["Pd", "2c", 0.25, 0.25, 0.607], ["Ga", "2b", 0.75, 0.25, 0.5], ["Sn", "2c", 0.25, 0.25, 0.8744]], "relaxed_in": "r²SCAN", "starting_structure": "a calculated one from the Open Quantum Materials Database"}, "ground_state": {"method": "r²SCAN", "program": "dft", "energy_above_hull_meV_per_atom": 58, "magnetic_order": "none"}, "notes_on_the_results": {"notes": ["By Löwdin's projections, Sn's valence shell holds 1.40 s and 2.72 p electrons, of which the p orbital along the axis of Vzz holds 0.90 electrons, and the two across it 0.91 each on average. These counts move charge from anions to cations, so they compare only between sites with like neighbours, and to about 0.03 electron. In our tests an imbalance of under 0.2 electron followed the gradient poorly. In a few test crystals an s electron was worth about +3.6 mm/s of shift, and a p electron −0.4."]}, "run_times": {"this_property": ["r²SCAN single point with electric field gradients (10 atoms, 1,690 k-points): 17 s on 16 vCPUs (AMD EPYC).", "r²SCAN single point with electric field gradients (10 atoms, 784 k-points): 65 s on 4 vCPUs (Intel Xeon).", "r²SCAN single point (10 atoms, 384 k-points): 53 s on 4 vCPUs (Intel Xeon).", "Together these used 12 vCPU-minutes."]}}